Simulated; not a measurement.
{"formula": "SrAgF6", "space_group": "P-1", "property": "Bader charges", "method": {"name": "r²SCAN, with Bader's analysis of the density", "program": "our DFT code", "known_error": "In our tests on over 100 crystals, our DFT code's and VASP's mean charges of an element differed by 0.01 e in the median, and by about 0.3 e at most, in perchlorates, where our DFT code's match a calculation with all the electrons."}, "notes": ["Sites are numbered by element in the order of the structure's list, and are given only where an element's atoms differ by 0.05 e or more.", "A Bader charge is not an oxidation state: in a salt it's usually smaller, and in an alloy it also counts how the atoms share the space.", "Our own script averages the atoms' charges, and gives any maximum of the density on a bond between two like atoms of a non-metal or metalloid to those atoms.", "The remaining notes are on the crystal's structure and ground state.", "r²SCAN can choose the wrong magnetic order, or give one to a crystal that really has none."], "caution": "The crystal's structure or ground state is in some doubt; see the notes after the results.", "values": {"mean_charges_e": {"Ag": 1.78, "Sr": 1.78, "F": -0.59}, "charges_of_unlike_sites_e": {"F1": -0.57, "F2": -0.57, "F3": -0.64}, "mean_basin_volumes_Å3": {"Ag": 11.0, "Sr": 16.5, "F": 12.8}}, "structure": {"cell": {"a": 4.518, "b": 6.111, "c": 4.838, "alpha": 101.15, "beta": 82.37, "gamma": 127.31}, "sites": [["Ag", "1a", 0, 0, 0], ["Sr", "1g", 0, 0.5, 0.5], ["F", "2i", 0.1124, 0.7556, 0.0603], ["F", "2i", 0.2889, 1.0472, 0.6554], ["F", "2i", 0.4157, 0.3576, 0.2543]], "relaxed_in": "r²SCAN", "starting_structure": "a calculated one from the Alexandria database"}, "ground_state": {"method": "r²SCAN", "program": "our DFT code", "energy_above_hull_meV_per_atom": 0, "magnetic_order": "antiferromagnetic"}, "notes_on_the_results": {"notes": ["The remaining notes are on the crystal's structure and ground state.", "The crystal's relaxation moved far from the starting structure.", "Without a U, the gap in r²SCAN of a compound with moments on an open d shell can be several times too narrow."]}, "run_times": {"this_property": ["Our DFT code, r²SCAN single point with Bader charges (16 atoms, 192 k-points, spin-polarised): 42 s on 16 vCPUs (AMD EPYC)."]}}